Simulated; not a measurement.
{"formula": "Ca2MgPt2In3", "space_group": "Cm", "property": "relaxed structure and formation energy", "method": {"name": "r²SCAN", "program": "our DFT code", "known_error": "On alloys and other crystals with few anions or none in our tests, it missed measured formation enthalpies by 0.05 eV per atom and volumes by 1.5% on average. Its competing phases and elements may have used one too. Put on one zero, their energies agreed within 0.13 meV per atom in nine of ten, but about one magnetic run in fifty ended in another state."}, "notes": ["A learned potential took the relaxation's first steps, and DFT finished it. No distortion of lower symmetry was looked for, except any that an order of spins or orbitals brings, so the crystal may be unstable against one.", "The values with spin–orbit coupling rest on a further run, with no atom moved. All the others leave it out. In our tests on six compounds, our DFT code and VASP differed by 0.01 eV per atom on average in the coupling's effect on the formation energy.", "The hull is built from a list of measured and predicted phases of these elements, in the same method. Most of those were relaxed by a learned potential and then loosely by DFT, which in a few left the potential's cell as it was.", "In our tests the cohesive energies of 22 transition metals missed by 0.4 eV per atom on average, and a compound carries its elements' errors in proportion.", "The states at the Fermi level are averaged over about 0.1 eV.", "A label such as Ca1 counts that element's sites, in the structure's order.", "Our list of phases has no other structure of this formula, so none was compared."], "structure": {"cell": {"a": 10.361, "b": 4.353, "c": 8.013, "beta": 90.28}, "sites": [["Ca", "2a", 0, 0, 0], ["Ca", "2a", 0.1272, 0, 0.4989], ["Mg", "2a", 0.4061, 0, 0.3039], ["Pt", "2a", 0.2865, 0, 0.9976], ["Pt", "2a", 0.843, 0, 0.4976], ["In", "2a", 0.4196, 0, 0.6931], ["In", "2a", 0.7095, 0, 0.1986], ["In", "2a", 0.711, 0, 0.8024]], "relaxed_in": "r²SCAN", "before_relaxation": {"source": "a calculated one from the Open Quantum Materials Database", "space_group": "Cm", "cell": {"a": 10.445, "b": 4.37, "c": 8.021, "beta": 90.19}, "sites": [["Ca", "2a", 0, 0, 0], ["Ca", "2a", 0.131, 0, 0.498], ["Mg", "2a", 0.4101, 0, 0.3028], ["Pt", "2a", 0.2887, 0, 0.9987], ["Pt", "2a", 0.8457, 0, 0.4969], ["In", "2a", 0.4232, 0, 0.6935], ["In", "2a", 0.7087, 0, 0.1995], ["In", "2a", 0.7105, 0, 0.8018]]}}, "values": {"formation_energy_eV_per_atom": -0.808, "energy_above_hull_meV_per_atom": 3, "cohesive_energy_eV_per_atom": 3.86, "band_gap_eV": 0.0, "states_at_fermi_level_per_eV_per_atom": 0.44, "unenhanced_sommerfeld_coefficient_mJ_per_K2_per_mol_of_atoms": 1.04, "density_g_per_cm3": 7.71, "volume_Å3_per_atom": 22.59, "magnetic_order": "none", "formation_energy_with_spin_orbit_eV_per_atom": -0.793, "band_gap_with_spin_orbit_eV": 0.0, "states_at_fermi_level_with_spin_orbit_per_eV_per_atom": 0.44, "dimensions_of_bonding": 3, "is_polar": true, "nearest_neighbours_Å": {"Mg–Pt": 2.74, "Pt–In": 2.76, "Ca–Pt": 2.94}, "neighbours": {"Ca1": "3 Pt (1 at 2.97 and 2 at 3.10 Å), 8 In at 3.38 to 3.47 Å and 2 Mg at 3.41 Å", "Ca2": "3 Pt (1 at 2.94 and 2 at 3.12 Å), 3 Mg (1 at 3.29 and 2 at 3.52 Å) and 7 In at 3.36 to 3.44 Å", "Mg": "3 Pt (1 at 2.74 and 2 at 2.75 Å), 4 In (2 at 3.10, 1 at 3.12 and 1 at 3.26 Å) and 5 Ca (1 at 3.29, 2 at 3.41 and 2 at 3.52 Å)", "Pt1": "1 Mg at 2.74 Å, 5 In (2 at 2.79, 1 at 2.81 and 2 at 2.83 Å) and 3 Ca (1 at 2.97 and 2 at 3.10 Å)", "Pt2": "2 Mg at 2.75 Å, 4 In (1 at 2.76, 2 at 2.79 and 1 at 2.81 Å) and 3 Ca (1 at 2.94 and 2 at 3.12 Å)", "In1": "3 Pt (2 at 2.79 and 1 at 2.81 Å), 1 Mg at 3.12 Å, 3 In (1 at 3.14 and 2 at 3.19 Å) and 5 Ca (2 at 3.39, 1 at 3.40 and 2 at 3.44 Å)", "In2": "3 Pt (1 at 2.76 and 2 at 2.83 Å), 3 Mg (2 at 3.10 and 1 at 3.26 Å), 1 In at 3.18 Å and 5 Ca (2 at 3.36, 1 at 3.41 and 2 at 3.46 Å)", "In3": "3 Pt (2 at 2.79 and 1 at 2.81 Å), 4 In (1 at 3.14, 1 at 3.18 and 2 at 3.19 Å) and 5 Ca (2 at 3.37, 1 at 3.38 and 2 at 3.47 Å)"}, "lowest_mixture_of_other_formulas": [{"formula": "CaPtIn", "space_group": "Pnma", "share_of_atoms": 0.375, "formation_energy_eV_per_atom": -0.944, "structure_is_from": "the Materials Project"}, {"formula": "CaIn2", "space_group": "P6_3/mmc", "share_of_atoms": 0.25, "formation_energy_eV_per_atom": -0.594, "structure_is_from": "the Materials Project"}, {"formula": "Mg3Pt2", "space_group": "C2/c", "share_of_atoms": 0.208, "formation_energy_eV_per_atom": -0.82, "structure_is_from": "our own calculations"}, {"formula": "CaPtIn2", "space_group": "Cmcm", "share_of_atoms": 0.167, "formation_energy_eV_per_atom": -0.824, "structure_is_from": "the Materials Project"}], "energy_above_that_mixture_meV_per_atom": 3}, "notes_on_the_results": {"notes": ["The formation energy is relative to fcc Ca, hcp Mg, fcc Pt and tetragonal In.", "No moments survive from a start with parallel spins."]}, "run_times": {"relaxation_and_ground_state": ["The learned potential PET-MAD, first guess at the structure, which DFT may not use (8 atoms): 18 s on 4 vCPUs (AMD EPYC).", "Our DFT code, r²SCAN single point, 3 runs (8 atoms): from 20 s (200 k-points, light settings) to 41 s (200 k-points, spin-polarised, light settings) on 4 vCPUs (AMD EPYC), summing to 84 s.", "Our DFT code, r²SCAN single point (8 atoms, 540 k-points): 12 s on 16 vCPUs (AMD EPYC).", "Our DFT code, r²SCAN relaxation, 2 runs (8 atoms, 5 steps): 20 s (240 k-points) and 28 s (540 k-points) on 16 vCPUs (AMD EPYC).", "Our DFT code, r²SCAN single point with band energies (8 atoms, 240 k-points, bands at 324 k-points): 26 s on 16 vCPUs (AMD EPYC).", "Our DFT code, r²SCAN single point with density of states (8 atoms, 108 k-points, 864-point k-mesh for the density of states): 19 s on 16 vCPUs (AMD EPYC).", "Our DFT code, r²SCAN+SOC single point with density of states (8 atoms, 108 k-points, 864-point k-mesh for the density of states): 63 s on 16 vCPUs (AMD EPYC).", "Together these used 52 vCPU-minutes."]}}